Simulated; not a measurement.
{"formula": "Ca2HfPt7As3", "space_group": "I-4m2", "property": "optical response and colour of a metal", "method": {"name": "r²SCAN", "program": "dft", "known_error": "In our tests on 21 metals, its reflectance near 633 nm missed the measured one by 4 percentage points in the median, but by 19 to 28 in copper, TiN and AuAl₂, and in an earlier test by 38 in VN."}, "notes": ["The spectrum is that of independent particles, without local fields or spin–orbit coupling. The free electrons' damping isn't calculated, but taken as 0.1 eV. The transitions between bands are smeared by 0.1 eV, and their lifetimes, which would smooth peaks and dips, are left out.", "A reflectance is a flat surface's at normal incidence, and the colour is that of its mirror reflection in daylight. They and ε are means over polarisations. The film is free-standing and has that mean ε, and the sunlight is AM1.5G. The sphere is far smaller than the wavelength, and a value for a range is a mean over photon energy.", "The lowest plasmon is taken as the first energy at which ε₁ rises through zero with an ε₂ under 2, or under 5 if that zero is sharp. The strongest peak of energy loss can lie far higher. Over 8 eV ε₁ often grazes zero, so the plasmon can be many eV wide, and another zero could have counted. Its energy hasn't been tested against measurement."], "values": {"unscreened_plasma_energy_of_free_electrons_eV": 2.81, "least_unscreened_plasma_energy_over_polarisations_eV": 2.33, "polarisation_of_plasmon_and_onset": "across c", "lowest_plasmon_eV": 14.07, "interband_onset_eV": null, "reflectance_percent": {"450 nm": 48, "550 nm": 52, "633 nm": 52, "650 nm": 53}, "permittivity_at_633_nm": {"ε1": 2.0, "ε2": 20}, "interband_ε2": {"0.5 eV": 27, "0.75 eV": 32, "1 eV": 30, "1.25 eV": 27, "1.5 eV": 25, "2 eV": 18, "3 eV": 13, "5 eV": 8.5}, "colour_CIELAB": {"L*": 76, "a*": -1, "b*": 2, "C*": 2}, "sunlight_absorbed_by_an_opaque_piece_percent": 47, "daylight_through_a_10_nm_film_percent": 23, "width_of_hyperbolic_range_eV": 0.0, "absorption_of_a_small_sphere_in_water_um2_per_um3": {"400 to 700 nm": 15, "700 to 1350 nm": 4.8}, "mean_interband_ε2_from_800_to_2500_nm": 28}, "structure": {"cell": {"a": 4.1, "c": 28.517}, "sites": [["Ca", "4e", 0, 0, 0.1666], ["Hf", "2a", 0, 0, 0], ["Pt", "2b", 0, 0, 0.5], ["Pt", "4e", 0, 0, 0.2953], ["Pt", "4f", 0, 0.5, 0.0676], ["Pt", "4f", 0, 0.5, 0.5689], ["As", "2c", 0, 0.5, 0.25], ["As", "4e", 0, 0, 0.3792]], "relaxed_in": "r²SCAN", "starting_structure": "a calculated one, made by putting other elements into a structure from the Materials Project or the Crystallography Open Database and relaxing it with the learned potential PET-OMat"}, "ground_state": {"method": "r²SCAN", "program": "dft", "energy_above_hull_meV_per_atom": 5, "magnetic_order": "none"}, "notes_on_the_results": {"notes": ["The free electrons' plasma energy is 2.81 eV (3.0 across c and 2.3 along c). The plasmon is given for light polarised across c, where the crystal conducts best. That polarisation's ε₁ first rises through zero at 0.57 eV, but with an ε₂ of 27 that is too damped to count as a plasmon. The lowest zero that is sharp, or has little loss, is the plasmon at 14.07 eV.", "For light polarised across c, the ε₂ of the transitions between bands is already over 1 at 0.3 eV, the lowest energy that is looked at, so no onset is given. A clear window, in which it stays under 1 just above the plasmon, is looked for only where the plasmon lies under 5 eV.", "At 633 nm, depending on the polarisation, it reflects 51% across c and 55% along c, a contrast of 4 points.", "The absorption of a small sphere of it in water has no strong, clear peak between 0.5 and 5 eV, but rises to 52 μm² per μm³ by 5 eV. The sphere's plasmon needs ε₁ near −3.5 and a small ε₂.", "From 2.45 eV to 4.11 eV, ε₁ is negative for one polarisation and positive for another, and that is the widest of several such stretches. But to count as hyperbolic it has to be larger in size than ε₂ in both, and no such range is 0.05 eV wide. Within that stretch it comes nearest at 3.64 eV, where ε is 1.8 + 9.3i across c and −1.6 + 11i along c."]}, "run_times": {"this_property": ["r²SCAN single point with independent-particle optics (13 atoms, 256 k-points, 128-point k-mesh for the optics, 231 bands, k·p interpolation between the k-points): 2.6 min on 4 vCPUs (Intel Xeon)."]}}